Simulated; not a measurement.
{"formula": "SrMg2P2", "space_group": "P-3m1", "property": "Seebeck coefficient against doping and temperature", "of": {"carriers": "holes"}, "method": {"name": "Boltzmann equation at a constant relaxation time, on r²SCAN's bands with spin–orbit coupling", "program": "The DFT code and BoltzTraP2 26.3.1", "known_error": "In our only tests with gaps over 1 eV in r²SCAN, on three oxides and TiCoSb, whose gaps reach 2.2 eV, it fell short of all 14 measured coefficients, typically by a third."}, "notes": ["BoltzTraP2 interpolated the bands from 357 k-points that symmetry leaves distinct, and misses further points near the edges by about 2 meV.", "Each mass is that of one parabolic band with as many holes and the same conductivity or Seebeck coefficient.", "The values without an axis are for grains of all orientations side by side.", "While one sign of carrier conducts, the coefficient depends on how the relaxation time changes with energy, and not on its length. The second set of values has scattering in proportion to the density of states, which in doped crystals missed measurements by more, nearly always falling short, and sometimes had the wrong sign.", "Doping only moves the Fermi level in the static crystal's bands, which is crude at 10²¹ per cm³. Phonon drag and polarons are left out, and whether the crystal can be so doped or so heated isn't calculated.", "The remaining notes are on the crystal's structure and ground state.", "The gap in r²SCAN is typically 20 to 30% too narrow, by our tests."], "caution": "Some of these results are doubtful; see the notes after them.", "structure": {"cell": {"a": 4.298, "c": 7.257}, "sites": [["Sr", "1a", 0, 0, 0], ["Mg", "2d", "1/3", "2/3", 0.3713], ["P", "2d", "1/3", "2/3", 0.7344]], "relaxed_in": "r²SCAN", "starting_structure": "a calculated one, made by putting other elements into a structure from the Materials Project or the Crystallography Open Database and relaxing it with the learned potential PET-OMat"}, "values": {"net_doping_per_cm3": [1e+18, 1e+19, 1e+20, 1e+21], "seebeck_coefficient_microvolt_per_K": {"300 K": [558, 362, 185, 58], "600 K": [664, 466, 274, 108], "900 K": [721, 523, 327, 148]}, "seebeck_coefficient_with_scattering_by_density_of_states_microvolt_per_K": {"300 K": [472, 280, 124, 33], "600 K": [591, 394, 209, 64], "900 K": [652, 454, 261, 91]}, "seebeck_coefficient_by_axis_microvolt_per_K": {"a": {"300 K": [557, 362, 184, 58], "600 K": [664, 466, 273, 108], "900 K": [721, 523, 327, 149]}, "c": {"300 K": [560, 365, 187, 59], "600 K": [665, 468, 274, 108], "900 K": [720, 522, 326, 145]}}, "conductivity_over_relaxation_time_1e18_per_ohm_m_s": {"300 K": [0.034, 0.34, 3.4, 33], "600 K": [0.033, 0.33, 3.3, 32], "900 K": [0.032, 0.32, 3.2, 30]}, "conductivity_over_relaxation_time_by_axis_1e18_per_ohm_m_s": {"a": {"300 K": [0.035, 0.35, 3.4, 34], "600 K": [0.034, 0.34, 3.4, 32], "900 K": [0.033, 0.33, 3.2, 31]}, "c": {"300 K": [0.032, 0.32, 3.2, 32], "600 K": [0.032, 0.32, 3.2, 31], "900 K": [0.031, 0.31, 3.1, 29]}}, "undoped_seebeck_coefficient_microvolt_per_K": {"900 K": -378}, "undoped_seebeck_coefficient_with_scattering_by_density_of_states_microvolt_per_K": {"900 K": -589}, "undoped_seebeck_coefficient_by_axis_microvolt_per_K": {"a": {"900 K": -527}, "c": {"900 K": 361}}, "undoped_conductivity_over_relaxation_time_1e18_per_ohm_m_s": {"900 K": 0.00022}, "undoped_conductivity_over_relaxation_time_by_axis_1e18_per_ohm_m_s": {"a": {"900 K": 0.00028}, "c": {"900 K": 0.00011}}, "undoped_carriers_of_each_sign_per_cm3": {"900 K": 2400000000000000.0}, "fermi_level_below_the_valence_band_top_eV": {"300 K": [-0.09, -0.03, 0.04, 0.2], "600 K": [-0.25, -0.13, -0.01, 0.19], "900 K": [-0.44, -0.26, -0.07, 0.16]}, "conductivity_mass_in_electron_masses": {"300 K": [0.83, 0.83, 0.84, 0.85], "600 K": [0.85, 0.85, 0.85, 0.88], "900 K": [0.88, 0.88, 0.89, 0.94]}, "seebeck_mass_in_electron_masses": {"300 K": [1.7, 1.7, 1.8, 2.0], "600 K": [1.9, 1.9, 1.9, 2.0], "900 K": [1.9, 1.9, 1.9, 2.0]}, "highest_power_factor_over_relaxation_time_1e10_W_per_m_K2_s": {"300 K": 14, "600 K": 38, "900 K": 66}, "doping_at_that_power_factor_per_cm3": {"300 K": 3e+20, "600 K": 6e+20, "900 K": 1e+21}, "seebeck_coefficient_at_that_power_factor_microvolt_per_K": {"300 K": 111, "600 K": 136, "900 K": 148}, "gap_of_these_bands_eV": 1.79}, "ground_state": {"method": "r²SCAN", "program": "dft", "energy_above_hull_meV_per_atom": 0, "magnetic_order": "none"}, "notes_on_the_results": {"notes": ["The bands have a gap of 1.79 eV, against a gap of 1.81 eV without spin–orbit coupling.", "Within 0.3 eV of their top, the valence bands have maxima at Γ (one valley, shared by 2 bands) and at Γ (one valley, 0.07 eV lower).", "The undoped values hang on the gap, and the coefficient above all on the assumption that electrons and holes have the same relaxation time. At 900 K they hold only for a perfect crystal, since a real one's defects can outnumber so few carriers. At 900 K the coefficient can be tens of μV/K off, since the sums count no state over 18 kT from the Fermi level. At 300 and 600 K the gap is too wide for the sums to give them.", "The highest power factor is sought among the dopings of 10¹⁷ to 10²¹ per cm³ that give the coefficient the carriers' own sign, and leave the Fermi level within 0.5 eV of the gap. At 900 K it is still rising at one of those limits."]}, "run_times": {"this_property": ["r²SCAN+SOC single point with band energies (5 atoms, 108 k-points, bands at 44 k-points): 12 s on 4 vCPUs (AMD EPYC).", "r²SCAN+SOC single point with band energies, 2 runs (5 atoms, 108 k-points): 11 s (bands at 176 k-points) and 13 s (bands at 177 k-points) on 16 vCPUs (AMD EPYC).", "BoltzTraP2, band interpolation and Boltzmann transport (5 atoms, 7 bands, 357 irreducible k-points): 9 s on 4 vCPUs (Intel Xeon).", "BoltzTraP2, band interpolation and search for valleys (5 atoms, 7 bands, 357 irreducible k-points): 5 s on 4 vCPUs (Intel Xeon).", "Together these used 8.1 vCPU-minutes."]}}